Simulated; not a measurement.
{"formula": "Sr3Al2P4", "space_group": "C2/c", "property": "point defect", "of": {"defect": "interstitial H"}, "method": {"name": "r²SCAN supercell at one k-point, searched from several starting structures in PBEsol, corrected for its size, and set against HSE06's band edges", "program": "VASP 6.6.1, with our DFT code for the band edges and the permittivity, and pydefect 0.10.1 for the correction", "known_error": "Hydrogen's levels were 0.07 eV from measured ones on average in eight semiconductors; formation energies were 0.5 eV off for Schottky and Frenkel pairs, nearly all in halides, and a like calculation of neutral oxygen vacancies was 0.8 eV off."}, "notes": ["Charges from +1 to −1 were calculated, in a supercell of 54 atoms whose images lie 10.2 Å apart. There, at one mean-value k-point, away from Γ, VASP relaxed twelve defect structures with PBEsol, and then, with r²SCAN, the best at each charge that the defect held. A relaxation stops, often at its first step in the second functional, once it is predicted to gain under 4 meV more in the first or 8 meV in the second, and that gain is counted. One that runs out of steps may have up to 50 meV left. The size correction (after Kumagai and Oba) uses a static permittivity of 13.3 to 17.2 by axis.", "H₂ is taken as no richer than at 1000 K and 1 bar, and all else is at 0 K.", "Only its likeliest places were calculated, so a lower one may have been missed. Only the nearest neighbours are listed, so longer bonds may be left out.", "The remaining notes are on the crystal's structure and ground state.", "The gap in r²SCAN is typically 20 to 30% too narrow, by our tests."], "caution": "The crystal's structure or ground state is in some doubt; see the notes after the results.", "values": {"host_band_gap_eV": 1.98, "stable_charges": [1, -1], "transition_levels": [{"charges": "+1/-1", "above_valence_band_eV": 1.37, "below_conduction_band_eV": 0.6}], "formation_energy_with_fermi_level_at_valence_band_top_eV": {"+1": 0.32, "-1": 3.06}, "formation_energy_with_fermi_level_in_mid_gap_eV": 1.31, "growth_for_these_energies": {"favours_the_defect": "most", "chemical_potentials_from_elements_at_0_K_eV": {"H": -0.71}, "in_equilibrium_with": ["H₂ gas at 1000 K and 1 bar"]}}, "structure": {"cell": {"a": 13.199, "b": 10.184, "c": 6.682, "beta": 91.21}, "sites": [["Sr", "4e", 0, 0.0983, 0.25], ["Sr", "8f", 0.1226, 0.3692, 0.5427], ["Al", "8f", 0.2051, 0.1231, 0.9197], ["P", "8f", 0.1186, 0.3225, 0.0237], ["P", "8f", 0.1608, 0.0789, 0.5789]], "relaxed_in": "r²SCAN", "starting_structure": "a calculated one from the Materials Project"}, "ground_state": {"method": "r²SCAN", "program": "our DFT code", "energy_above_hull_meV_per_atom": 0, "magnetic_order": "none"}, "notes_on_the_results": {"notes": ["Aligned by the mean electrostatic potential, HSE06's valence-band top lies 0.28 eV below r²SCAN's, and its conduction-band bottom 0.07 eV above r²SCAN's, whose gap is 1.62 eV with the supercell's settings. Unless it is said below, a deep level stays put while those edges move, so its depth changes by that edge's shift.", "The level (+1/−1) takes more than one electron at once (negative U), and there the charge 0 lies 0.32 eV higher with its electron self-trapped (and its self-interaction taken out).", "At a charge of +1, it has 1 P at 1.45 Å. At a charge of −1, it has 1 Al at 1.78 Å and 1 Sr at 2.26 Å.", "The following capture's numbers are only for information, and aren't settled, since one of its two states is never stable. At a charge of 0 the defect can capture a hole from the valence-band top, which frees 1.69 eV. The atoms then move, by 3.3 amu^½ Å in mass-weighted distance, and give 0.85 eV to phonons, so the emission peaks at 0.84 eV. Of that relaxation, 0.10 eV is the correction for the cell's size, mostly for the ions' polarisation beyond it. The motion and its forces are only those within the cell. By the forces that set off that motion, the phonons' mean energy is 116 meV, and so the Huang–Rhys factor is 7.3. That makes the band 0.74 eV wide at half its height in the cold, and 0.75 eV at 300 K. The two states' parabolas cross 0.20 eV up, which is the classical barrier to capture without light. Any error in HSE06's gap passes into these energies. This capture is at the level (+1/0), 1.69 eV above the valence-band top and 0.29 eV below the conduction-band bottom. That isn't among the levels above, since the state at a charge of 0 misses being stable by 0.32 eV where it comes nearest. In that state the electron traps itself. 31% of its orbital is on one P, with 18% on one H, 7% on one Sr and 6% on another P nearby. The first P's bond to H, of 1.45 Å, lengthens by 0.28 Å, its 2 bonds to Al, of 2.45 Å, shorten by between 0.02 and 0.07 Å, and its 4 bonds to Sr, of 3.06 to 3.23 Å, shorten by between 0.07 and 0.14 Å.", "With the Fermi level at the valence-band top, the formation energy is 2.01 eV at a charge of 0. By these runs that charge is never stable.", "The remaining notes are on the crystal's structure and ground state.", "Learned potentials relaxed some other structures of this formula and put them higher, and DFT didn't calculate them, so one may still be lower."]}, "run_times": {"this_property": ["Our DFT code, r²SCAN single point (18 atoms, 24 k-points): 9 s on 4 vCPUs (AMD EPYC).", "Our DFT code, HSE06 single point (18 atoms, 36 k-points): 84 s on 32 vCPUs (AMD EPYC).", "Our DFT code, r²SCAN single point with band energies (18 atoms, 50 k-points, bands at 4 k-points): 13 s on 4 vCPUs (AMD EPYC).", "Our DFT code, r²SCAN DFPT Γ-point phonons, permittivity and Born charges with their ground state (18 atoms, 32 k-points, further k-points of its own for the field's response): 81 s on 16 vCPUs (AMD EPYC).", "pydefect, finite-size charge corrections, 18 runs: 2 to 6 s each on 4 vCPUs (AMD EPYC), summing to 62 s.", "Its runs, timed or not, include those on the perfect crystal, and any on an element, but not those behind its hull of competing phases."]}}